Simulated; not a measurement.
{"formula": "Ti8NiSn2", "space_group": "Cm", "property": "Mössbauer parameters", "of": {"nucleus": "119Sn"}, "method": {"name": "r²SCAN", "program": "dft", "known_error": "In our tests its isomer shifts missed 27 measured ones by 0.12 mm/s on average, and its splittings were typically a quarter off, and too large for tin(II)."}, "notes": ["The parameters are for atoms at rest. Velocities are for the γ ray of 23.87 keV. The splitting has the sign of eQVzz, for the excited level's tabulated quadrupole moment Q of −132 mb (Stone, IAEA, INDC(NDS)-0833, 2021). A site's number counts its element's sites in the structure's order.", "The hyperfine field rests on the calculated magnetic order, leaves out its orbital and dipolar parts, and isn't given as a value. At Sb in Pd₂MnSb it was 15% too large (Phys. Rev. C 13, OSTI 7362589).", "The isomer shift is against CaSnO₃ or SnO₂, from the density at the nucleus by a straight line that is fitted to the measured shifts of 27 sites. How well it ranks similar crystals hasn't been tested.", "Spin–orbit coupling is left out, which can move the gradients at and beside Sn. In our tests it moved some heavy elements' by next to nothing, and Bi's in Bi₂Se₃ by over half.", "The gradients are those of the magnetic state, whose order, uneven filling of the orbitals or slight distortion can give a site a gradient or an asymmetry that the structure's symmetry forbids.", "The remaining notes are on the crystal's structure and ground state.", "r²SCAN can give a metal moments that are too large, or that the real one lacks, and can choose the wrong order."], "caution": "The crystal's structure or ground state is in some doubt; see the notes after the results.", "structure": {"cell": {"a": 15.105, "b": 4.66, "c": 5.401, "beta": 91.28}, "sites": [["Ti", "2a", 0, 0, 0], ["Ti", "2a", 0.0671, 0, 0.5504], ["Ti", "2a", 0.1838, 0, 0.0928], ["Ti", "2a", 0.373, 0, 0.1449], ["Ti", "2a", 0.457, 0, 0.6931], ["Ti", "2a", 0.6463, 0, 0.7693], ["Ti", "2a", 0.7594, 0, 0.3103], ["Ti", "2a", 0.8352, 0, 0.8444], ["Ni", "2a", 0.9127, 0, 0.3703], ["Sn", "2a", 0.2611, 0, 0.6163], ["Sn", "2a", 0.5678, 0, 0.2425]], "relaxed_in": "r²SCAN", "starting_structure": "a calculated one from the Alexandria database"}, "values": {"sites": {"Sn1": {"isomer_shift_mm_per_s": 1.57, "quadrupole_splitting_mm_per_s": 0.35, "Vzz_1e21_V_per_m2": -4.18, "asymmetry": 0.32, "Vzz_axis": "along b", "contact_hyperfine_field_T": null}, "Sn2": {"isomer_shift_mm_per_s": 1.57, "quadrupole_splitting_mm_per_s": -0.3, "Vzz_1e21_V_per_m2": 3.48, "asymmetry": 0.48, "Vzz_axis": "towards a neighbouring Ti", "contact_hyperfine_field_T": null}}, "mean_isomer_shift_mm_per_s": 1.57}, "ground_state": {"method": "r²SCAN", "program": "dft", "energy_above_hull_meV_per_atom": 67, "magnetic_order": "ferrimagnetic", "kind_of_order_is_decided_in_this_method": false}, "notes_on_the_results": {"notes": ["At Sn1 the calculation gives a contact hyperfine field of size 0.8 T.", "At Sn2 the calculation gives a contact hyperfine field of size 2.2 T.", "By Löwdin's projections, Sn1's valence shell holds 1.39 s and 3.44 p electrons, of which the p orbital along the axis of Vzz holds 1.18 electrons, and the two across it 1.13 each on average; Sn2's valence shell holds 1.39 s and 3.44 p electrons, of which the p orbital along the axis of Vzz holds 1.13 electrons, and the two across it 1.15 each on average. These counts move charge from anions to cations, so they compare only between sites with like neighbours, and to about 0.03 electron. In our tests an imbalance of under 0.2 electron followed the gradient poorly. In a few test crystals an s electron was worth about +3.6 mm/s of shift, and a p electron −0.4.", "The remaining notes are on the crystal's structure and ground state.", "The crystal's relaxation began in space group C2/m with 11 atoms in the primitive cell, and didn't keep that symmetry.", "The magnetic order is undecided, since the lowest states are too close to rank with confidence."]}, "run_times": {"this_property": ["r²SCAN single point with electric field gradients, 2 runs (11 atoms, spin-polarised): 2.0 min (480 k-points) and 10 min (1,050 k-points) on 16 vCPUs.", "r²SCAN single point (11 atoms, 576 k-points, spin-polarised): 3.9 min on 16 vCPUs (Intel Xeon).", "Together these used 4.4 vCPU-hours."]}}